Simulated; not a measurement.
{"series": "Exchange of hydroxide, oxide or water for HSO₄⁻, and a proton, to give M(V) with 1 × sulfate, at a net charge of 0", "what_changes": "the element M", "about": "These values are gathered from the members' own records, and the series may have further members that aren't given here. A pair of members is compared in the methods that have both. The methods disagree on it if two put it in opposite orders, each by more than any stated margin, and it's otherwise too close to tell if one is within that margin. Signs are counted likewise. A percentage is null where the mean size is within the margin. Agreement between methods doesn't show that they're right.", "quantities": [{"quantity": "log₁₀ K of exchange, with 12 outer waters", "methods_and_checks": ["Single points in def2-TZVPD and SMD water, with any CCSD(T) in a local approximation (DLPNO) and near its basis limit, on B3LYP-D4's structures and vibrations of the lowest forms that a learned potential proposed, at 25 °C. Any CCSD(T) has ωB97M-V's outer waters. All methods share their arrangements, which scatter by about 6 kJ/mol a solute, so small differences between members may be chance. We found too few measured constants of this sort to check it. As a rough guide, this is the check of our binding constants. Against 553 binding constants that were measured, or follow from measured constants, ωB97M-V's values with 12 outer waters were 2.5 powers of ten off on average (50% of their mean size), with a mean error of +1.8.", {"for": ["Nb", "Ta"], "about": "The local approximation can err more for a metal's oxo ions than for other species. On seven such reactions it was within 0.04 eV of canonical CCSD(T) for four, and off by 1.0, 2.2 and 2.3 powers of ten for the rest, the last being for HMnO₄'s pKa with no outer waters, which it puts at −2.0 against the canonical −4.3 (about 50% off)."}], "members": [{"member": "Nb", "note": "[NbO(OH)₃(H₂O)₂] + HSO₄⁻ + H⁺ ⇌ [Nb(SO₄)(OH)₃(H₂O)₂] + H₂O.", "ωB97M-V": 4.5, "PBE0-D3(BJ)": 4.7}, {"member": "Mo", "note": "[MoO(OH)₃(H₂O)] + HSO₄⁻ + H⁺ ⇌ [MoO(SO₄)(OH)(H₂O)₃].", "ωB97M-V": 5.5, "PBE0-D3(BJ)": 3.8, "r²SCAN-D4": 2.8}, {"member": "Ta", "note": "[TaO(OH)₃(H₂O)₂] + HSO₄⁻ + H⁺ ⇌ [Ta(SO₄)(OH)₃(H₂O)₂] + H₂O.", "ωB97M-V": 3.9, "PBE0-D3(BJ)": 4.3, "r²SCAN-D4": 2.5}]}, {"quantity": "log₁₀ K of exchange, with no outer waters", "methods_and_checks": ["Single points in def2-TZVPD and SMD water, with any CCSD(T) in a local approximation (DLPNO) and near its basis limit, on B3LYP-D4's structures and vibrations of the lowest forms that a learned potential proposed, at 25 °C. Each species' form was chosen by ωB97M-V, allowing for outer waters, and so needn't be its lowest without them, or in another method. We found too few measured constants of this sort to check it. As a rough guide, this is the check of our binding constants. Against 553 binding constants that were measured, or follow from measured constants, ωB97M-V's values with no outer waters were 9.3 powers of ten off on average (185% of their mean size), with a mean error of +9.3.", {"for": ["Nb", "Ta"], "about": "The local approximation can err more for a metal's oxo ions than for other species. On seven such reactions it was within 0.04 eV of canonical CCSD(T) for four, and off by 1.0, 2.2 and 2.3 powers of ten for the rest, the last being for HMnO₄'s pKa with no outer waters, which it puts at −2.0 against the canonical −4.3 (about 50% off)."}], "members": [{"member": "Nb", "note": "[NbO(OH)₃(H₂O)₂] + HSO₄⁻ + H⁺ ⇌ [Nb(SO₄)(OH)₃(H₂O)₂] + H₂O.", "PBE0-D3(BJ)": 4.5, "r²SCAN-D4": 3.9, "LC-ωPBE-D3(BJ)": 4.3}, {"member": "Mo", "note": "[MoO(OH)₃(H₂O)] + HSO₄⁻ + H⁺ ⇌ [MoO(SO₄)(OH)(H₂O)₃].", "ωB97M-V": -0.6, "PBE0-D3(BJ)": 1.3, "r²SCAN-D4": 0.8, "LC-ωPBE-D3(BJ)": 2.0}, {"member": "Ta", "note": "[TaO(OH)₃(H₂O)₂] + HSO₄⁻ + H⁺ ⇌ [Ta(SO₄)(OH)₃(H₂O)₂] + H₂O.", "ωB97M-V": 5.7, "PBE0-D3(BJ)": 8.9, "r²SCAN-D4": 7.8, "LC-ωPBE-D3(BJ)": 9.3}]}, {"quantity": "the product's shortest bond from the centre to that ligand, in Å", "methods_and_checks": ["B3LYP-D4 in C-PCM water, with no outer waters. Each species' form was chosen by ωB97M-V, allowing for outer waters, and so needn't be its lowest without them, or in another method."], "members": [{"member": "Nb", "note": "In [Nb(SO₄)(OH)₃(H₂O)₂].", "B3LYP-D4": 1.999}, {"member": "Mo", "note": "In [MoO(SO₄)(OH)(H₂O)₃].", "B3LYP-D4": 1.98}, {"member": "Ta", "note": "In [Ta(SO₄)(OH)₃(H₂O)₂].", "B3LYP-D4": 2.008}]}]}